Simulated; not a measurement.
{"subject": "Diffusion of one B adatom on V(110)", "series": ["Adatoms on V(110), in which the adatom changes", "B adatoms on metals' bcc (110) faces, in which the substrate's metal changes"], "substrate": "The cell has V₆₄ and one adatom, in 10.25 × 10.25 Å at 109°, and is 21.7 Å high. It was cut from the bcc crystal (a = 2.959 Å in PBEsol), with close-packed rows along x, and its lowest 32 atoms are held. The clean slab was relaxed in each semilocal method, also from one random shake, which found nothing lower by over 0.02 eV. No other reconstruction was tried, whatever the real face does.", "method": {"PBEsol": "Plane-wave PAW in the DFT code, with a cutoff of 420 eV (the middle of a smooth one), 3 × 3 k-points centred on Γ, Gaussian smearing of 0.15 eV extrapolated to zero, and a dipole correction. Sites and saddles were run without spin, unless a test of each found a lower magnetic state. Each site and saddle is converged to 0.03 eV/Å on DFT's own forces, and each saddle's DFT curvature along its path is negative or nearly zero, unless a doubt says otherwise. Forces had an SCF tolerance of 1e-6 eV an atom, which is looser than the default. Each energy had the default, and the program's search for lower electronic states. In a magnetic slab that search keeps the order of the slab's moments.", "r²SCAN+rVV10": "Converged in the same way at its own lattice constant (+0.6%), with a cutoff of 450 eV. Its points began at PBEsol's, and it had no search of its own for other sites or paths.", "RPBE": "Converged in the same way at its own lattice constant (+2.1%), with a cutoff of 420 eV. Its points began at PBEsol's, and it had no search of its own for other sites or paths.", "search": "The learned potential PET-OMat-S v1.0.0, corrected to this case's 21 PBEsol points, proposed the structures. From 6 unlike places it found 1 site and traced 2 paths between sites. Exchange with the surface's atoms isn't covered. Every energy here is DFT's, but which sites a saddle joins, and the stability of each point in other directions, rest on that corrected potential.", "left_out": "The energies have no zero-point or thermal part, and no spin–orbit coupling. The cell is neutral, and the surface has no defects but those named."}, "known_errors": ["Against 87 measured barriers on flat faces, mostly of metals, r²SCAN+rVV10's median error is 26% (0.08 eV), more often too high than too low, which misses our mark of 20%. Between cases that share an adatom or a substrate and differ by over 0.1 eV, it has the right order in 169 of 186 pairs, with a mean error of 47% of the mean difference. The measurements have errors too, and those of different laboratories sometimes differ severalfold. On the 67 that all three have, the median errors are 25% in r²SCAN+rVV10, 26% in PBEsol and 19% in RPBE.", "Against 26 measured adsorption energies of metal atoms, nearly all on metals, r²SCAN+rVV10's median error is 26% (0.53 eV; always guessing the measured median gives 15%), and it binds too strongly in 21. That misses our mark of 10%.", "A harder search from other starts, begun on another potential, was made for 24 random cases of this sort. It changed none of 31 barriers by over 0.03 eV, and 2 more had a value in only one of the searches. Rearranged structures are only met by chance, and it met one over 0.1 eV below the usual search's lowest in 1 of those cases. In one its lowest site was 1.6 eV (20%) higher.", "In 15 random cases on flat metals, two more layers with a finer k-mesh and more vacuum changed barriers by a mean of 0.01 eV (2% of their mean size) and at most 0.03 eV, and adsorption energies by a mean of 0.04 eV (1% or less of their mean size) and at most 0.14 eV. In 1 case the larger cell gave no barrier. In one more the two cells' lowest sites were unlike structures, 2.8 eV apart.", "In 11 random cases on flat metals, a wider cell changed barriers by a mean of 0.01 eV (3% of their mean size) and at most 0.07 eV, and adsorption energies by a mean of 0.04 eV (1% of their mean size) and at most 0.11 eV. In one more the two cells' lowest sites were unlike structures, 1.1 eV apart."], "meanings": "An adsorption energy is from the clean slab and the free atom, and is negative where the atom binds. A barrier for hopping is the highest saddle on the lowest route that was found from the adatom's lowest site to a copy of it, less that site's energy. A structure counts as rearranged, and not as a site, if an atom of the slab has left its place, or if the adatom lies over 2 Å below where it would touch the slab from above (by covalent radii).", "doubts": ["Some of these results are doubtful; see the notes after them."], "energies_eV": {"barrier for hopping, in the easiest direction": {"PBEsol": 0.664, "r²SCAN+rVV10": 0.774, "RPBE": 0.683}, "adsorption energy": {"PBEsol": -6.373, "r²SCAN+rVV10": -5.939, "RPBE": -5.656}, "adsorption energy in the rearranged structure": {"PBEsol": -6.686}}, "agreement_between_methods": ["The barrier for hopping spans 0.110 eV among these 3 methods, or 16% of their mean size.", "The adsorption energy spans 0.717 eV among these 3 methods, or 12% of their mean size.", "They agree on the sign of each energy that more than one of them gives."], "routes_in_PBEsol": {"barrier for hopping, in the easiest direction": "Routes of this height span the whole plane. On the corrected potential one of them has 1 move, of 2.6 Å, and advances by (-0.8, 2.4) Å."}, "sites_and_saddles_in_PBEsol": {"lowest site": {"place": "a long bridge (the lattice's own site)", "nearest_neighbours_A": "2 V at 2.00, 2 V at 2.14", "height_over_the_clean_slab's_outermost_atom_A": 0.62, "most_displaced_atom_of_the_slab": "V, by 0.41 Å", "adatom's_Bader_charge_e": -1.16, "adatom's_Hirshfeld_moment_muB": 0.0, "change_in_the_work_function_eV": 0.12, "atoms_around_the_adatom_A": "B 0.00 0.00 0.00; V 1.09 1.55 -0.64; V -1.09 -1.55 -0.64; V -1.68 1.19 -0.59; V 1.68 -1.19 -0.59; V 0.00 0.00 -2.48; V 2.57 0.00 -2.56; V -0.85 2.42 -2.56; V -2.57 0.00 -2.56; V 0.85 -2.42 -2.56; V -0.04 3.74 -0.58; V -3.54 -1.21 -0.58; V 0.04 -3.74 -0.58; V 3.54 1.21 -0.58; V 1.75 2.48 -2.67; V -1.75 -2.48 -2.67"}, "saddle of the hop": {"energy_over_the_lowest_site_eV": 0.664, "place": "a short bridge", "nearest_neighbours_A": "2 V at 2.00", "height_over_the_clean_slab's_outermost_atom_A": 1.16, "most_displaced_atom_of_the_slab": "V, by 0.29 Å", "adatom's_Bader_charge_e": -0.93, "adatom's_Hirshfeld_moment_muB": 0.0, "change_in_the_work_function_eV": 0.09, "adatom's_rough_share_of_the_motion_along_the_path": 0.84, "atoms_around_the_adatom_A": "B 0.00 0.00 0.00; V -0.56 1.44 -1.26; V 0.57 -1.44 -1.26; V -1.91 -1.12 -1.00; V 1.91 1.12 -1.00; V -1.29 -0.01 -3.14; V 1.29 0.01 -3.14; V 3.05 -1.25 -1.13; V -3.05 1.26 -1.13; V -1.33 -3.56 -1.12; V 1.32 3.56 -1.12; V -0.44 -2.46 -3.19; V 0.44 2.47 -3.19; V 1.37 -3.81 -1.10"}, "rearranged structure": {"energy_over_the_lowest_site_eV": -0.313, "nearest_neighbours_A": "1 V at 2.05, 1 V at 2.14, 1 V at 2.15, 1 V at 2.20, 1 V at 2.23, 1 V at 2.24, 1 V at 2.26", "height_over_the_clean_slab's_outermost_atom_A": -0.36, "most_displaced_atom_of_the_slab": "V, by 1.44 Å, with its neighbours 1 B at 2.05, 1 V at 2.43, 1 V at 2.47, 1 V at 2.50, 1 V at 2.52 Å", "adatom's_Bader_charge_e": -1.4, "adatom's_Hirshfeld_moment_muB": 0.0, "change_in_the_work_function_eV": -0.41, "atoms_around_the_adatom_A": "B 0.00 0.00 0.00; V -0.01 -1.39 1.50; V -0.71 1.97 0.44; V 1.12 0.67 -1.70; V 2.06 -0.73 0.24; V -0.38 -1.72 -1.37; V -2.12 -0.57 0.45; V -1.42 0.67 -1.62; V 1.86 1.81 0.36; V 2.09 -1.90 -1.73; V 1.21 -3.17 0.38; V -1.40 -3.10 0.39; V 0.28 3.09 -1.64; V -3.21 1.87 0.41; V 0.33 -0.58 -3.69; V -3.05 -1.78 -1.56; V 3.67 0.59 -1.54; V -2.29 3.04 -1.63; V -0.52 1.83 -3.69"}}, "clean_surface": {"work_function_eV": {"PBEsol": 4.88, "r²SCAN+rVV10": 4.93, "RPBE": 4.61}, "top_layer's_d_band_centre_from_the_Fermi_level_eV": {"PBEsol": {"V": 0.76}}, "largest_Hirshfeld_moment_of_an_atom_muB": {"PBEsol": 0.0, "r²SCAN+rVV10": 1.69, "RPBE": 0.61}}, "free_atom": {"moment_muB": {"PBEsol": 1.0, "r²SCAN+rVV10": 1.0, "RPBE": 1.0}}, "notes_on_the_results": {"doubts": ["The search met a structure in which the atom has gone beneath the surface, or displaced or reacted with its atoms, and which is 0.31 eV lower in PBEsol. So any barriers are those of a metastable adatom, and the barrier to that structure, which wasn't calculated, may be lower.", "In PBEsol a path between sites that is lower than the hop leads down into a rearranged structure, on the corrected potential. It wasn't counted as a hop, so the atom may well sink or react before it hops, and no rates are given.", "For the lowest site, the program warned in RPBE that it couldn't confirm the electronic state as the lowest.", "The clean slab is magnetic in r²SCAN+rVV10 (up to 1.69 μB on an atom) and RPBE (up to 0.61 μB on an atom), but not in PBEsol. That magnetism may be an error of the functional, which its values then carry."]}, "run_times": ["r²SCAN+rVV10 relaxation of a bulk metal in the DFT code (1 atoms): 10 s on 8 vCPUs (AMD EPYC).", "r²SCAN+rVV10 relaxation of a clean slab (64 atoms): 3,314 s on 16 vCPUs (AMD EPYC).", "PBEsol relaxation of a bulk metal in the DFT code (1 atoms): 11 s on 8 vCPUs (AMD EPYC).", "PBEsol relaxation of a clean slab, 2 runs (64 atoms): 143 to 254 s each on 16 vCPUs (AMD EPYC).", "search for sites and paths on the learned potential PET-OMat-S v1.0.0 (65 atoms): 89 s on 8 vCPUs (AMD EPYC).", "PBEsol single points that steer the search in the DFT code, 3 runs (65 atoms): 12 to 18 s each on one H100.", "search for sites and paths on the learned potential PET-OMat-S v1.0.0, corrected to the DFT points so far, 4 runs (65 atoms): 163 to 308 s each on 8 vCPUs (AMD EPYC, Intel Xeon).", "PBEsol points that settle a minimum, and its search for lower states, in the DFT code, 3 runs (65 atoms): 30 to 42 s each on one H100.", "PBEsol points that settle a saddle, and its search for lower states, in the DFT code (65 atoms): 40 s on one H100.", "PBEsol single point of a clean slab, with the search for lower states, in the DFT code (64 atoms): 211 s on 16 vCPUs (AMD EPYC).", "PBEsol states of a free atom in the DFT code (1 atoms): 43 s on 8 vCPUs (AMD EPYC).", "PBEsol single points for the adatom's vibrations in the DFT code, 2 runs (65 atoms): 18 to 25 s each on one H100.", "r²SCAN+rVV10 single point of a clean slab, with the search for lower states, in the DFT code (64 atoms): 367 s on 16 vCPUs (AMD EPYC).", "r²SCAN+rVV10 states of a free atom in the DFT code (1 atoms): 117 s on 8 vCPUs (AMD EPYC).", "r²SCAN+rVV10 points that settle a minimum, and its search for lower states, in the DFT code (65 atoms): 60 s on one H100.", "r²SCAN+rVV10 points that settle a saddle, and its search for lower states, in the DFT code (65 atoms): 66 s on one H100.", "RPBE relaxation of a bulk metal in the DFT code (1 atoms): 10 s on 8 vCPUs (AMD EPYC).", "RPBE relaxation of a clean slab, 2 runs (64 atoms): 353 to 383 s each on 16 vCPUs (AMD EPYC).", "RPBE single point of a clean slab, with the search for lower states, in the DFT code (64 atoms): 347 s on 16 vCPUs (AMD EPYC).", "RPBE states of a free atom in the DFT code (1 atoms): 189 s on 8 vCPUs (Intel Xeon).", "RPBE points that settle a minimum, and its search for lower states, in the DFT code (65 atoms): 89 s on one H100.", "RPBE points that settle a saddle, and its search for lower states, in the DFT code (65 atoms): 50 s on one H100."]}